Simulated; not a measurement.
{"formula": "Ca2TiTaO6", "space_group": "C2/m", "property": "Bader charges", "method": {"name": "r²SCAN+U (U = 1.4 eV on Ti), with Bader's analysis of the density", "program": "our DFT code", "known_error": "In our tests on over 100 crystals, our DFT code's and VASP's mean charges of an element differed by 0.01 e in the median, and by about 0.3 e at most, in perchlorates, where our DFT code's match a calculation with all the electrons."}, "notes": ["A Bader charge is not an oxidation state: in a salt it's usually smaller, and in an alloy it also counts how the atoms share the space.", "Our own script averages the atoms' charges, and gives any maximum of the density on a bond between two like atoms of a non-metal or metalloid to those atoms.", "The values leave out spin–orbit coupling.", "The remaining notes are on the crystal's structure and ground state.", "r²SCAN+U can choose the wrong magnetic order, or give one to a crystal that really has none.", "A U can give moments to a compound with one d electron that really has none, as it does the metal SrVO₃, and VO₂, whose ions really pair."], "caution": "The crystal's structure or ground state is in some doubt; see the notes after the results.", "values": {"mean_charges_e": {"Ca": 1.61, "Ti": 2.09, "Ta": 2.97, "O": -1.38}, "mean_basin_volumes_Å3": {"Ca": 11.9, "Ti": 7.9, "Ta": 8.8, "O": 13.2}}, "structure": {"cell": {"a": 9.51, "b": 5.59, "c": 5.57, "beta": 126.03}, "sites": [["Ca", "4i", 0.25, 0, 0.7695], ["Ti", "2a", 0, 0, 0], ["Ta", "2d", 0, 0.5, 0.5], ["O", "4i", 0.2504, 0, 0.3496], ["O", "8j", 0.0551, 0.2539, 0.7984]], "relaxed_in": "r²SCAN+U (U = 1.4 eV on Ti)", "starting_structure": "a calculated one from the Alexandria database"}, "ground_state": {"method": "r²SCAN+U", "program": "our DFT code", "energy_above_hull_meV_per_atom": 8, "magnetic_order": "antiferromagnetic"}, "notes_on_the_results": {"notes": ["The remaining notes are on the crystal's structure and ground state.", "The crystal lies 8 meV per atom above another structure of this formula, one from the Materials Project in space group P2_1/m."]}, "run_times": {"this_property": ["Our DFT code, r²SCAN+U single point with Bader charges (20 atoms, 192 k-points, spin-polarised): 71 s on 16 vCPUs (AMD EPYC)."]}}